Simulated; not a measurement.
{"formula": "CrTaMoO6", "space_group": "C2/c", "property": "magnetic ordering temperature, exchange couplings and magnons", "method": {"name": "r²SCAN+U (U = 1 eV on Cr and 2.7 eV on Mo) fit to collinear orders' energies, with a classical Monte Carlo", "program": "The DFT code and UppASD 6.0.2", "known_error": "On oxides and fluorides with a U it was mostly too low, and came within a quarter of the measured ordering temperature for 7 of 9 in our first test but only 1 of 11 in a second, where it gave 0.1 to 2 times the measured one, and it was far too high for a ferromagnetic iodide."}, "notes": ["The couplings are from the energies of collinear orders, with the relaxed crystal held. 23 runs were made, in cells of up to 72 atoms. The k-meshes have 27 to 54 points.", "The Curie–Weiss temperature is much rougher than an ordering temperature, and can have the wrong sign where couplings compete.", "A coupling's neighbours are the number of such pairs that an atom of its first site has, on average.", "With a U the couplings and magnons may still be too strong. Classical spins order too low, which can hide that in the temperature.", "The values leave out spin–orbit coupling.", "The remaining notes are on the crystal's structure and ground state.", "The gap in r²SCAN+U may be too narrow, but a U on Mo or W can also open a gap in a crystal that is really a metal.", "r²SCAN+U can choose the wrong magnetic order, or give one to a crystal that really has none.", "With a U, an order of the d orbitals can distort a crystal far more than it really does."], "caution": "Some of these results are doubtful; see the notes after them.", "structure": {"cell": {"a": 5.058, "b": 8.674, "c": 8.996, "beta": 90.98}, "sites": [["Cr", "4e", 0, 0.3325, 0.25], ["Ta", "4e", 0, 0.6632, 0.25], ["Mo", "4a", 0, 0, 0], ["O", "8f", 0.1604, 0.4977, 0.6311], ["O", "8f", 0.1624, 0.1654, 0.632], ["O", "8f", 0.1651, 0.1682, 0.1299]], "relaxed_in": "r²SCAN+U (U = 1 eV on Cr and 2.7 eV on Mo)", "starting_structure": "a calculated one from the Alexandria database"}, "values": {"curie_temperature_K": 45, "mean_field_temperature_K": 100, "curie_weiss_temperature_K": 81, "model_keeps_the_order": true, "magnon_bandwidth_meV": 43, "spin_wave_stiffness_meV_Å2": 8.4, "exchange_stiffness_pJ_per_m": 0.17, "mean_spins_with_what_they_induce_μB": {"Cr": 3.0, "Mo": 2.0}, "chief_couplings": [{"pair": "Cr–Mo", "distance_Å": 3.66, "neighbours": 2, "J_meV": 9.6}, {"pair": "Cr–Mo", "distance_Å": 3.66, "neighbours": 2, "J_meV": 3.9}, {"pair": "Cr–Mo", "distance_Å": 3.71, "neighbours": 2, "J_meV": -0.21}, {"pair": "Cr–Mo", "distance_Å": 6.21, "neighbours": 2, "J_meV": -0.6}, {"pair": "Cr–Mo", "distance_Å": 6.21, "neighbours": 2, "J_meV": 0.24}, {"pair": "Mo–Mo", "distance_Å": 4.5, "neighbours": 2, "J_meV": 2.2}, {"pair": "Mo–Mo", "distance_Å": 5.02, "neighbours": 2, "J_meV": 0.38}, {"pair": "Mo–Mo", "distance_Å": 5.02, "neighbours": 2, "J_meV": 0.29}, {"pair": "Mo–Mo", "distance_Å": 5.06, "neighbours": 2, "J_meV": 0.24}, {"pair": "Mo–Mo", "distance_Å": 6.71, "neighbours": 4, "J_meV": -0.25}, {"pair": "Cr–Cr", "distance_Å": 5.02, "neighbours": 4, "J_meV": -1.1}, {"pair": "Cr–Cr", "distance_Å": 5.32, "neighbours": 2, "J_meV": -1.0}]}, "ground_state": {"method": "r²SCAN+U", "program": "dft", "energy_above_hull_meV_per_atom": 68, "magnetic_order": "ferromagnetic"}, "notes_on_the_results": {"notes": ["They are fitted to E = −Σ J e·e over pairs of unit vectors, so a positive J favours parallel spins. There are 16 couplings, out to 6.7 Å, which take in those of longer bonds. Of the couplings, 4 are too small to tell from none, and taken as none. The fit has no separate term for one bond within that reach, at 6.27 Å, so its coupling is either missing or taken in by others. The fit misses the energies by 0.10 meV per spin, where those energies span 26 meV per spin.", "All of one atom's couplings add up to: Cr +19.4, Mo +31.1 meV.", "In the model this order is stable against every small turn, so no spiral, canting or other order lies lower.", "In one direction its order has next to no stiffness, since its layers or chains are hardly coupled or since couplings cancel, and a lone layer or chain of such spins never quite orders. So the Monte Carlo's figure is only an estimate: the temperature at which the order spreads across the finite sample that was simulated, or across one of its layers. Whether and where the real crystal orders would depend on its anisotropy and on quantum fluctuations, which are left out.", "The magnons are from linear spin-wave theory without anisotropy. Their stiffness is the geometric mean of three principal values that run from 0.31 to 59 meV Å².", "With the same couplings, quantum spins that all had one S would have mean-field and Curie–Weiss temperatures (S + 1)/S times as large as these classical ones. But the model's moments differ in size, and if the real spins do too, no such factor holds.", "The remaining notes are on the crystal's structure and ground state.", "The crystal's relaxation began in space group P-31c with 18 atoms in the primitive cell, and didn't keep that symmetry.", "The gap depends on the magnetic order: on the k-points of the final runs in r²SCAN+U, an order with opposed spins at +2.0 meV per Cr or Mo atom has a gap about 0.4 eV wider than the given order's."]}, "run_times": {"this_property": ["r²SCAN+U single point, 23 runs (spin-polarised): from 22 s (36 atoms, 54 k-points) to 3.4 min (72 atoms, 36 k-points) on 16 vCPUs (AMD EPYC), summing to 25 min.", "UppASD, classical Heisenberg Monte Carlo temperature scan with the model's ground state and spin waves (8 spins and 76 couplings per cell, supercells of some thousands of spins): 29 s on 16 vCPUs (AMD EPYC).", "Together these used 6.7 vCPU-hours."]}}